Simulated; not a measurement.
{"formula": "Na2MgHfO4", "space_group": "P2/m", "property": "spin–orbit splittings at the band edges", "method": {"name": "r²SCAN with spin–orbit coupling", "program": "our DFT code", "known_error": "In our tests on 11 semiconductors with no atom heavier than tellurium, r²SCAN's split-off energies were typically 5% under the measured ones (in Carrier and Wei, arXiv:cond-mat/0403409), while its gaps are usually too narrow, and its spin splittings have had only one test against measurement (Sakano et al., arXiv:1205.3005)."}, "notes": ["The bands, and so the gap, were made self-consistent with spin–orbit coupling, with no atom moved.", "The crystal has an inversion, which with time reversal keeps every level twofold, so no band's spins are split.", "The remaining notes are on the crystal's structure and ground state.", "The gap in r²SCAN is typically 20 to 30% too narrow, by our tests."], "values": {"r²SCAN_gap_without_the_coupling_eV": 4.59, "r²SCAN_gap_with_the_coupling_eV": 4.58, "valence_top_at": "Γ", "conduction_bottom_at": "Γ", "valence_spin_splitting_meV": 0, "valence_spin_splitting_coefficient_α_eV_Å": 0, "conduction_spin_splitting_meV": 0, "conduction_spin_splitting_coefficient_α_eV_Å": 0}, "structure": {"cell": {"a": 5.396, "b": 3.154, "c": 5.695, "beta": 108.44}, "sites": [["Na", "1a", 0, 0, 0], ["Na", "1e", 0.5, 0.5, 0], ["Mg", "1f", 0, 0.5, 0.5], ["Hf", "1g", 0.5, 0, 0.5], ["O", "2m", 0.2418, 0, 0.7017], ["O", "2n", 0.2728, 0.5, 0.2922]], "relaxed_in": "r²SCAN", "starting_structure": "a calculated one, made by putting other elements into a structure from the Materials Project or the Crystallography Open Database and relaxing it with the learned potential PET-OMat"}, "ground_state": {"method": "r²SCAN", "program": "our DFT code", "energy_above_hull_meV_per_atom": 39, "magnetic_order": "none"}, "repeats": [{"of": "a study of the band edges with spin–orbit coupling", "report": ["VASP calculated the crystal again in r²SCAN with spin–orbit coupling, self-consistently and with no atom moved. VASP's levels were taken at the k-points of our DFT code's edges. The bands without the coupling are our DFT code's.", "Band gap with the coupling: 4.55 eV, direct, at Γ.", "Without the coupling, the valence edge at Γ has three levels within 208 meV. With it, the second pair of levels there lies 106 meV lower than the first, and the third 205 meV lower. The closest fit to one threefold level has a split-off energy of under 1 meV. That doesn't count as a value, since the fit misses one of the levels by 3.4 meV.", "Without the coupling, the conduction edge isn't a threefold level that lies clear of the other bands, so it gets no split-off energy.", "The crystal has an inversion, which with time reversal keeps every level twofold, so no band's spins are split."]}], "notes_on_the_results": {"notes": ["Without the coupling, the valence edge at Γ has three levels within 208 meV. With it, the second pair of levels there lies 109 meV lower than the first, and the third 212 meV lower. The closest fit to one threefold level has a split-off energy of 35 meV. That doesn't count as a value, since unrelated levels can fit so small an energy by chance.", "Without the coupling, the conduction edge isn't a threefold level that lies clear of the other bands, so it gets no split-off energy."]}, "run_times": {"this_property": ["Our DFT code, r²SCAN+SOC single point with band energies (8 atoms, 96 k-points, with a search for the band edges over many further k-points): 10 s on 16 vCPUs (Intel Xeon)."]}}